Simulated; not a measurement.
{"formula": "Sc4AsTe3", "space_group": "Cmmm", "property": "plasma frequency and Fermi velocity", "method": {"name": "r²SCAN", "program": "The DFT code and BoltzTraP2 26.3.1", "known_error": "In our tests on 28 metals, its plasma frequencies missed the measured ones by 13% in the median and were mostly too high, most of all in the magnets Fe and FeSn, at 1.7 and 2.6 times the measured."}, "notes": ["BoltzTraP2 interpolated the bands from 1233 irreducible k-points. The sums over the Fermi surface are at 300 K, without spin–orbit coupling. The plasma frequency is Drude's, unscreened. All electrons are taken to have one mean free path λ, which isn't calculated. Correlations that make electrons heavier are left out."], "values": {"plasma_frequency_eV": 2.89, "rms_fermi_velocity_1e5_m_per_s": 3.78, "resistivity_times_mean_free_path_1e-16_ohm_m2": 23.5, "lowest_plasma_frequency_eV": 2.48, "highest_plasma_frequency_eV": 3.2, "resistivity_times_mean_free_path_along_best_axis_1e-16_ohm_m2": 19.8, "resistivity_times_mean_free_path_along_worst_axis_1e-16_ohm_m2": 31.7}, "structure": {"cell": {"a": 8.269, "b": 11.612, "c": 4.052}, "sites": [["Sc", "4g", 0.2818, 0, 0], ["Sc", "4j", 0, 0.2705, 0.5], ["As", "2c", 0.5, 0, 0.5], ["Te", "2d", 0, 0, 0.5], ["Te", "4e", 0.25, 0.25, 0]], "relaxed_in": "r²SCAN", "starting_structure": "a calculated one from the Alexandria database"}, "ground_state": {"method": "r²SCAN", "program": "dft", "energy_above_hull_meV_per_atom": 49, "magnetic_order": "none"}, "notes_on_the_results": {"notes": ["The plasma frequency is 3.20 eV along c, 2.94 along b and 2.48 along a, with a root mean square of 2.89.", "The resistivity times λ is 19.8 × 10⁻¹⁶ Ω m² along c, 22.0 along b and 31.7 along a, with a harmonic mean of 23.5."]}, "run_times": {"this_property": ["r²SCAN single point with band energies (8 atoms, 240 k-points, bands at 74 k-points): 19 s on 4 vCPUs (AMD EPYC).", "r²SCAN single point with band energies, 6 runs (8 atoms, 240 k-points): from 8 s (bands at 185 k-points) to 23 s (bands at 1,233 k-points) on 16 vCPUs (AMD EPYC), summing to 88 s.", "BoltzTraP2, band interpolation and Boltzmann transport, 4 runs (8 atoms, 6 bands): from 2 s (74 irreducible k-points) to 8 s (1,233 irreducible k-points) on 4 vCPUs (AMD EPYC), summing to 16 s.", "Together these used 26 vCPU-minutes."]}}